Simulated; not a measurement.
{"formula": "Cd3MnCl8", "space_group": "R-3m", "property": "band gap", "method": {"name": "HSE06, without phonons or spin–orbit coupling", "program": "dft"}, "notes": ["Whether the gap is direct is judged in the zone of the magnetic cell, which is twice as large as the crystal's primitive cell and folds its bands.", "Excitations within a partly filled d shell can absorb light far below this gap.", "The remaining notes are on the crystal's structure and ground state.", "r²SCAN+U+rVV10 can choose the wrong magnetic order, or give one to a crystal that really has none."], "values": {"band_gap_eV": 4.32, "gap_type": "direct", "least_direct_gap_eV": 4.32, "sizes_of_the_largest_moments_within_atomic_spheres_μB": {"Mn": 4.52}}, "structure": {"cell": {"a": 7.6, "c": 17.451}, "sites": [["Cd", "9d", 0.5, 0, 0.5], ["Mn", "3b", 0, 0, 0.5], ["Cl", "6c", 0, 0, 0.249], ["Cl", "18h", 0.162, 0.838, 0.5813]], "relaxed_in": "r²SCAN+U+rVV10 (U = 1.7 eV on Mn)", "starting_structure": "a calculated one from the Alexandria database"}, "ground_state": {"method": "r²SCAN+U+rVV10", "program": "dft", "energy_above_hull_meV_per_atom": 3, "band_gap_eV": 3.52, "magnetic_order": "antiferromagnetic"}, "notes_on_the_results": {"notes": ["The remaining notes are on the crystal's structure and ground state.", "The crystal's relaxation began in space group C2/m with 12 atoms in the primitive cell, and ended within 0.03 Å of the higher symmetry of space group R-3m.", "The spins lie 7.3 Å or more apart and hardly couple, so they would be paramagnetic at all but the lowest temperatures."], "on_the_method": {"known_error": "We have no test on such salts of divalent manganese, and in our tests on ten ionic halides without moments, to which it gave 4 to 6 eV, HSE06 was 1.1 to 2.6 eV narrower than the measured band gap."}}, "run_times": {"this_property": ["HSE06 single point with band energies (24 atoms, 12 k-points, bands at 7 k-points, spin-polarised): 2.5 min on 16 vCPUs (Intel Xeon)."]}}